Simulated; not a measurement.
{"formula": "Ca3Al3NbSi2O14", "space_group": "P321", "property": "point defect", "of": {"defect": "N on O's site", "site": ["O", "6g", 0.0905, 0.2269, 0.7579]}, "method": {"name": "r²SCAN supercell at one k-point, searched from several starting structures in PBEsol, corrected for its size, and set against HSE06's band edges", "program": "VASP 6.6.1, with our DFT code for the band edges and the permittivity, and pydefect 0.10.1 for the correction", "known_error": "Twenty-four acceptors' levels were 0.26 eV from measured ones on average, and mostly too deep; formation energies were 0.5 eV off for Schottky and Frenkel pairs, nearly all in halides, and a like calculation of neutral oxygen vacancies was 0.8 eV off."}, "notes": ["The remaining notes are on the crystal's structure and ground state.", "In a wide-gap oxide of Ti, V, Nb, Ta, Mo or W, the gap in r²SCAN is typically 0 to 15% below the measured edge of absorption, by our tests."], "caution": "Some of these results are doubtful; see the notes after them.", "structure": {"cell": {"a": 8.011, "c": 4.911}, "sites": [["Ca", "3e", 0.4232, 0, 0], ["Al", "3f", 0.7435, 0, 0.5], ["Nb", "1a", 0, 0, 0], ["Si", "2d", "1/3", "2/3", 0.4558], ["O", "2d", "1/3", "2/3", 0.7812], ["O", "6g", 0.0905, 0.2269, 0.7579], ["O", "6g", 0.155, 0.6835, 0.3197]], "relaxed_in": "r²SCAN", "starting_structure": "a calculated one from the Materials Cloud three-dimensional crystals database, as copied in the data set Massive Atomic Diversity"}, "values": {"host_band_gap_eV": 5.59, "stable_charges": null, "transition_levels": [{"charges": "+3/+2", "above_valence_band_eV": 1.09, "below_conduction_band_eV": 4.5}, {"charges": "+2/+1", "above_valence_band_eV": null, "below_conduction_band_eV": null}, {"charges": "+1/0", "above_valence_band_eV": null, "below_conduction_band_eV": null}, {"charges": "0/-1", "above_valence_band_eV": 2.23, "below_conduction_band_eV": 3.36}], "formation_energy_with_fermi_level_at_valence_band_top_eV": {"+3": -2.27, "+2": -1.17, "+1": null, "0": 2.8, "-1": 5.04}, "formation_energy_with_fermi_level_in_mid_gap_eV": 2.24, "growth_for_these_energies": {"favours_the_defect": "most", "chemical_potentials_from_elements_at_0_K_eV": {"N": -1.03, "O": -3.59}, "in_equilibrium_with": ["the phases into which the crystal would decompose, in its place", "N₂ gas at 1000 K and 1 bar", "solid Al₂O₃ from the Materials Project", "solid Ca₂Nb₂O₇ from the Materials Project", "solid NbN from the Materials Project", "solid Ca₂AlNbO₆ from Alexandria"]}, "unpaired_electrons": {"+3": 0, "+2": 1, "+1": 0, "0": 1, "-1": 0}, "capture_of_a_carrier": {"charge_before": 0, "captures": "electron", "zero_phonon_line_eV": 3.36, "relaxation_energy_eV": 1.58, "mean_phonon_energy_meV": 66, "huang_rhys_factor": 23.9, "classical_barrier_to_nonradiative_capture_eV": 0.5, "emission_peak_if_radiative_eV": 1.78, "emission_width_at_300_K_eV": 0.82}}, "ground_state": {"method": "r²SCAN", "program": "our DFT code", "energy_above_hull_meV_per_atom": 17, "magnetic_order": "none"}, "notes_on_the_results": {"notes": ["Charges from +3 to −1 were calculated, in a supercell of 69 atoms whose images lie 9.4 Å apart. There, at one mean-value k-point, away from Γ, VASP relaxed 17 defect structures with PBEsol, and then, with r²SCAN, the best at each charge that the defect held. A relaxation stops, often at its first step in the second functional, once it is predicted to gain under 4 meV more in the first or 8 meV in the second, and that gain is counted. One that runs out of steps may have up to 50 meV left. The size correction (after Kumagai and Oba) uses a static permittivity of 14.0 to 17.0 by axis. Of three sites it is on the one that is lowest at a charge of −1, by 0.42 and 0.83 eV in PBEsol. Its other charges were started only there, and on another site its levels may differ.", "Aligned by the mean electrostatic potential, HSE06's valence-band top lies 0.77 eV below r²SCAN's, and its conduction-band bottom 0.39 eV above r²SCAN's, whose gap is 4.43 eV with the supercell's settings. Unless it is said below, a deep level stays put while those edges move, so its depth changes by that edge's shift.", "At a charge of −1, it has 1 Al at 1.81 Å, 1 Nb at 1.90 Å and 1 Ca at 2.38 Å, where O had 1 Al at 1.76 Å, 1 Nb at 1.98 Å and 1 Ca at 2.36 Å. At a charge of 0, with one unpaired electron and 71% of the atoms' spin on one N, it has 1 Al at 1.84 Å, 1 Nb at 2.06 Å and 1 Ca at 2.41 Å, where O had 1 Al at 1.76 Å, 1 Nb at 1.98 Å and 1 Ca at 2.36 Å. At a charge of +2, with one unpaired electron and 65% of the atoms' spin on one N, it has 1 O at 1.43 Å and 1 Al at 1.87 Å, where O had 1 Al at 1.76 Å, 1 Nb at 1.98 Å and 1 Ca at 2.36 Å (of which 1 Ca is now 2.70 Å away and 1 Nb is now 2.54 Å away), and lies 0.7 Å off the site, and one O atom has moved 0.7 Å towards the defect's site. At a charge of +3, it has 1 O at 1.32 Å and 1 Al at 1.90 Å, where O had 1 Al at 1.76 Å, 1 Nb at 1.98 Å and 1 Ca at 2.36 Å (of which 1 Ca is now 2.82 Å away and 1 Nb is now 2.54 Å away), and lies 0.6 Å off the site, and one O atom has moved 0.9 Å towards the defect's site.", "These energies put the crystal 17 meV per atom above its competing phases of other formulas, which is within the functional's error, so it is taken as level with them, which narrows the chemical potentials' range or fixes them.", "At a charge of 0 the defect can capture an electron from the conduction-band bottom, which frees 3.36 eV. The atoms then move, by 2.6 amu^½ Å in mass-weighted distance, and give 1.58 eV to phonons, so the emission peaks at 1.78 eV. Of that relaxation, 0.52 eV is the correction for the cell's size, mostly for the ions' polarisation beyond it. The motion and its forces are only those within the cell. By the forces that set off that motion, the phonons' mean energy is 66 meV, and so the Huang–Rhys factor is 24. That makes the band 0.76 eV wide at half its height in the cold, and 0.82 eV at 300 K. The two states' parabolas cross 0.50 eV up, which is the classical barrier to capture without light. Any error in HSE06's gap passes into these energies. Stiff modes rule the phonons' mean energy, so the Huang–Rhys factor is a lower bound. The electron is taken from its band's edge, though by this method it first traps itself in this crystal, by 0.92 eV, which would lower the zero-phonon line by as much. In our tests in GaN, this method's emission peaks were 0.15 to 0.9 eV too low.", "The closed shell at a charge of +1 came out unstable beside a stable open one, from whose structure it wasn't started. So a lower form or spin of it may have been missed, and its energy and levels aren't settled.", "These numbers aren't settled, and are only for information. The charges that came out stable are +3, +2, 0 and −1. With the Fermi level at the valence-band top, the formation energy came out at 0.99 eV at a charge of +1. Counted from the valence-band top, the runs put the level (+2/0) at 1.99 eV.", "N₂ and O₂ are taken as no richer than at 1000 K and 1 bar, and all else is at 0 K. With the Fermi level less than 0.76 eV above the valence-band top, or less than 0.56 eV below the conduction-band bottom, its energy is below zero, so it would form until it had pushed the Fermi level back.", "By this method, the last hole at a charge of +3 is bound hardly more deeply, if at all, than one that traps itself in the perfect crystal, which gains 1.19 eV with its self-interaction avoided. So it may belong or pass to the host, and that charge may not be stable. Its structure at a charge of +1 isn't described here, and may differ by bonds that are broken or made. Only the nearest neighbours are listed, so longer bonds may be left out. In such a compound of Nb, HSE06's gap may be too wide as well as too narrow, and the levels' depths err with it. The edges' error also passes into the formation energies of charged states, and of those with a shallow or localised carrier."]}, "run_times": {"this_property": ["Our DFT code, r²SCAN single point (23 atoms, 36 k-points): 12 s on 4 vCPUs (AMD EPYC).", "Our DFT code, HSE06 single point with band energies (23 atoms, 36 k-points, bands at 5 k-points): 79 s on 16 vCPUs (AMD EPYC).", "Our DFT code, r²SCAN single point with band energies (23 atoms, 72 k-points, bands at 4 k-points): 16 s on 4 vCPUs (AMD EPYC).", "Our DFT code, r²SCAN DFPT Γ-point phonons, permittivity and Born charges with their ground state (23 atoms, 36 k-points, further k-points of its own for the field's response): 42 s on 16 vCPUs (AMD EPYC).", "pydefect, finite-size charge corrections, 20 runs: 2 to 4 s each on 4 vCPUs, summing to 58 s.", "Its runs, timed or not, include those on the perfect crystal, and any on an element, but not those behind its hull of competing phases."]}}